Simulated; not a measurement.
{"formula": "La8CoNi2Ru", "space_group": "P2/m", "property": "relaxed structure and formation energy", "method": {"name": "r²SCAN", "program": "dft", "known_error": "On alloys and other crystals with few anions or none in our tests, it missed measured formation enthalpies by 0.05 eV per atom and volumes by 1.5% on average. Its competing phases and elements may have used any of our builds. Put on one zero, their energies agreed within 0.13 meV per atom in nine of ten, but about one magnetic run in fifty ended in another state."}, "notes": ["A learned potential took the relaxation's first steps, and DFT finished it. No distortion of lower symmetry was looked for, except any that an order of spins or orbitals brings, so the crystal may be unstable against one.", "The hull is built from a list of measured and predicted phases of these elements, in the same method. Most of those were relaxed by a learned potential and then loosely by DFT, which in a few left the potential's cell as it was.", "In our tests the cohesive energies of 22 transition metals missed by 0.4 eV per atom on average, and a compound carries its elements' errors in proportion.", "The states at the Fermi level are averaged over about 0.1 eV.", "A label such as La1 counts that element's sites, in the structure's order.", "Our list of phases has no other structure of this formula, so none was compared.", "r²SCAN puts the magnetic metals Cr, Fe and Co too low in energy beside many of their compounds, so one that has been made can seem unstable, most of all where that element is among its competing phases. In our tests, the formation energies of CoSb, Co₂P, Zr₂Co, HfCo₂, FeGe, FeSi and Cr₃Si lay about 0.1 to 0.2 eV per atom above measured ones, but those of Pt's alloys with Cr or Fe (CrPt₃, FePt, FePt₃ and Fe₃Pt) lay about as far below."], "structure": {"cell": {"a": 6.439, "b": 8.438, "c": 6.804, "beta": 92.66}, "sites": [["La", "2m", 0.3709, 0, 0.2607], ["La", "2n", 0.3737, 0.5, 0.2603], ["La", "4o", 0.1365, 0.2439, 0.7785], ["Co", "1a", 0, 0, 0], ["Ni", "2l", 0.5, 0.2495, 0.5], ["Ru", "1b", 0, 0.5, 0]], "relaxed_in": "r²SCAN", "before_relaxation": {"source": "a calculated one from the Alexandria database", "space_group": "P2/m", "cell": {"a": 6.677, "b": 8.426, "c": 6.704, "beta": 91.37}, "sites": [["La", "2m", 0.3317, 0, 0.2711], ["La", "2n", 0.3384, 0.5, 0.2709], ["La", "4o", 0.1679, 0.2452, 0.7855], ["Co", "1a", 0, 0, 0], ["Ni", "2l", 0.5, 0.248, 0.5], ["Ru", "1b", 0, 0.5, 0]]}}, "values": {"formation_energy_eV_per_atom": -0.141, "energy_above_hull_meV_per_atom": 69, "cohesive_energy_eV_per_atom": 4.46, "band_gap_eV": 0.0, "states_at_fermi_level_per_eV_per_atom": 0.78, "unenhanced_sommerfeld_coefficient_mJ_per_K2_per_mol_of_atoms": 1.83, "density_g_per_cm3": 6.24, "volume_Å3_per_atom": 30.77, "magnetic_order": "none", "dimensions_of_bonding": 3, "is_polar": false, "nearest_neighbours_Å": {"La–Co": 2.72, "La–Ni": 2.77, "La–Ru": 2.8}, "neighbours": {"La1": "2 Ni at 2.77 Å, 1 Co at 2.91 Å and 10 La at 3.59 to 4.22 Å", "La2": "2 Ni at 2.77 Å, 1 Ru at 2.92 Å and 6 La at 3.58 to 3.96 Å", "La3": "1 Co at 2.72 Å, 1 Ru at 2.80 Å, 1 Ni at 3.08 Å and 5 La at 3.56 to 3.93 Å", "Co": "6 La (4 at 2.72 and 2 at 2.91 Å) [octahedron, angles 82 to 98°]", "Ni": "6 La (4 at 2.77 and 2 at 3.08 Å) [octahedron, uneven bonds, angles 80 to 99°]", "Ru": "6 La (4 at 2.80 and 2 at 2.92 Å) [octahedron, angles 79 to 101°]"}, "lowest_mixture_of_other_formulas": [{"formula": "La4Ru", "space_group": "I4_1/amd", "share_of_atoms": 0.417, "formation_energy_eV_per_atom": -0.244, "structure_is_from": "Alexandria"}, {"formula": "LaNi", "space_group": "Cmcm", "share_of_atoms": 0.208, "formation_energy_eV_per_atom": -0.264, "structure_is_from": "the Materials Project"}, {"formula": "La7Ni3", "space_group": "P6_3mc", "share_of_atoms": 0.208, "formation_energy_eV_per_atom": -0.2, "structure_is_from": "the Materials Project"}, {"formula": "LaCo", "space_group": "P6_3/mmc", "share_of_atoms": 0.167, "formation_energy_eV_per_atom": -0.07, "structure_is_from": "our own calculations"}], "energy_above_that_mixture_meV_per_atom": 69}, "notes_on_the_results": {"notes": ["The formation energy is relative to double hcp La, ferromagnetic fcc Co (lower in r²SCAN than its usual form), ferromagnetic fcc Ni and hcp Ru.", "No lower state came from starting with parallel spins."]}, "run_times": {"relaxation_and_ground_state": ["The learned potential PET-OMat, first guess at the structure, which DFT may not use (12 atoms): 9 s on 4 vCPUs (AMD EPYC).", "r²SCAN single point, 2 runs (12 atoms): 24 s (90 k-points, light settings) and 1.7 min (36 k-points, spin-polarised) on 4 vCPUs (AMD EPYC).", "r²SCAN single point, 3 runs (12 atoms): from 25 s (240 k-points) to 29 s (90 k-points, spin-polarised, light settings) on 16 vCPUs (AMD EPYC), summing to 80 s.", "r²SCAN relaxation (12 atoms, 96 k-points, 10 steps): 44 s on 16 vCPUs (AMD EPYC).", "r²SCAN single point with band energies (12 atoms, 120 k-points, bands at 207 k-points): 33 s on 16 vCPUs (AMD EPYC).", "Together these used 51 vCPU-minutes."]}}